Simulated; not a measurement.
{"formula": "Cu6TaVSe8", "space_group": "P-4m2", "property": "refractive index and optical absorption", "method": {"name": "r²SCAN by independent particles, moved to HSE06's gap, without excitons, local fields, phonons or spin–orbit coupling", "program": "dft", "known_error": "In our tests on 54 crystals with direct gaps over 1.2 eV, it missed the refractive index measured below the gap by 3% on average, while Abbe numbers were about a quarter too high, and absorption near the edge was often only half the measured."}, "notes": ["The onsets share the error of HSE06's gap. In our tests on nine compounds of Cu with an early transition metal, HSE06 was usually too wide, by 0.3 eV on average, and in two such oxides of Ag it was within 0.25.", "The remaining notes are on the crystal's structure and ground state.", "r²SCAN puts Cu's and Ag's filled d levels too high, so such a compound's gap is typically 0.6 to 1.1 eV too narrow, and can close."], "caution": "Some of these results are doubtful; see the notes after them.", "values": {"refractive_index_at_long_wavelengths": 2.72, "electronic_permittivity": 7.42, "refractive_index_at_589_nm": 3.16, "birefringence_at_long_wavelengths": 0.001, "birefringence_at_589_nm": 0.001, "abbe_number": null, "onset_of_direct_absorption_at_1_per_μm_eV": 2.29, "onset_above_band_gap_eV": 0.45, "onset_of_direct_absorption_at_10_per_μm_eV": 2.45, "direct_absorption_at_589_nm_per_μm": 0.13, "efficiency_of_an_ideal_solar_cell_0.5_μm_thick_by_direct_absorption_percent": 13.9}, "structure": {"cell": {"a": 7.95, "c": 5.623}, "sites": [["Cu", "1a", 0, 0, 0], ["Cu", "1b", 0.5, 0.5, 0], ["Cu", "4i", 0.2479, 0.2479, 0.5], ["Ta", "1c", 0.5, 0.5, 0.5], ["V", "1d", 0, 0, 0.5], ["Se", "4j", 0.2406, 0, 0.2583], ["Se", "4k", 0.2486, 0.5, 0.2498]], "relaxed_in": "r²SCAN", "starting_structure": "a calculated one from the Materials Project"}, "ground_state": {"method": "r²SCAN", "program": "dft", "energy_above_hull_meV_per_atom": 0, "magnetic_order": "none"}, "notes_on_the_results": {"notes": ["Every transition is moved up by 0.75 eV, which makes the least direct gap 2.01 eV, as in HSE06. The band gap in HSE06 is 1.84 eV, and without phonons nothing is absorbed between the two. The calculated cell is nearly 8 copies of a smaller one, whose bands it folds together, so the least direct gap here may be an indirect gap of that smaller cell.", "The transition across r²SCAN's least direct gap, at Z in this cell's folded zone, is weak: its Kane energy 2|p|²/m is 0.02 eV, as a mean over polarisations (0.03 across c and 0.00 along c). That is summed over the 3 transitions within about 0.03 eV of the lowest. The first transition at that point whose mean Kane energy is 1 eV or more lies 1.59 eV higher.", "Up to 9 eV, the mean ε₂, smoothed by 0.1 eV, has peaks of 6.5 at 3.0 eV, 12 at 3.9 eV and 6.9 at 6.9 eV.", "Light of 589 nm lies above the direct gap, so the index there is the real part of a complex one, which we haven't tested and which can change fast with the wavelength. The mean index rises by 0.5279 from 656 to 486 nm, for an Abbe number of 4.1, which doesn't count, since the crystal absorbs at or near those wavelengths.", "Sunlight (AM1.5G) offers 18.5 mA/cm² above the band gap of 1.84 eV, of which a film 500 nm thick on a mirror, with no reflection at its front, absorbs 9.9 by direct transitions. With only the radiative loss of a perfect absorber with that gap, a film's efficiency would be 13.9%."]}, "run_times": {"this_property": ["HSE06 single point with band energies (16 atoms, 54 k-points, bands at 7 k-points): 65 s on 16 vCPUs (AMD EPYC).", "r²SCAN single point with independent-particle optics (16 atoms, 48 k-points, 12-point k-mesh for the optics, 211 bands, k·p interpolation between the k-points): 2.0 min on 4 vCPUs (AMD EPYC).", "r²SCAN single point with independent-particle optics (16 atoms, 48 k-points, 1 k-point for the optics, 34 empty bands): 63 s on 4 vCPUs (AMD EPYC).", "Together these used 29 vCPU-minutes."]}}